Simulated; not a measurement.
{"material": "amorphous SiO₂/largely crystalline HfO₂ with an oxide layer of 50% Cs and 50% Sc", "family": "dipole layers between amorphous silica and largely crystalline hafnia", "design": {"dopant": "Cs", "codopant": "Sc", "share": 50}, "added_cations_1e14_per_cm2": {"Cs": 3.63, "Sc": 3.63}, "method": "Learned potentials made this structure. NEP89 quenched the two films, and PET-MAD relaxed them, and then, with every mass set to 25 u, melted the middle of the stack at 5000 K, held it at 3200 K for 4.5 ps, cooled it to 1400 K in 9 ps and then to 100 K, and relaxed it. r²SCAN at 500 eV (PAW, Γ point, dipole correction) then relaxed it for up to 12 steps, towards 0.12 eV/Å. Atoms tagged 0 stayed where the potentials put them, and those tagged 2 moved as one body. The undoped stacks' and crystalline oxides' values were calculated beforehand in the DFT code, with the same PAW files. A threshold shift is the vacuum step of a blank, which is the same stack with a layer of HfO₂, less this stack's.", "check_against_measurements": "This method missed its check: for six elements, differences between mean shifts were 0.32 V off, where 0.25 was allowed and predicting no change gives 0.44. That supports a large change's direction, and not its size. The other quantities are unchecked. No measured shift was compared for Cs. Measured with Sc alone, in other stacks: −0.05 V for a whole film of its oxide, with fixed charge taken out (Adachi et al., ECS Transactions 11(4), 157, 2007).", "limits": "There is no silicon channel, gate metal or fixed charge, and the layer was put at the interface by hand. The potentials have no explicit long-range electrostatics. PET-MAD's energies favour large dipoles more than r²SCAN's do, so it probably exaggerates differences between layers. The slab's free faces can set its gap. The melt's height is fixed by an assumed volume for each oxide, which the added thickness mostly repeats.", "note": "This is one small glass. Its step scatters from glass to glass by 0.6 to 1.2 V, depending on the layer, so only the mean of many is a prediction. A state's shares are as the DFT code divides it among the atoms, and another division would give other shares.", "zero_of_the_shifts": "The blank only adds HfO₂ to HfO₂, which should shift nothing, yet its vacuum step lies 0.26 ± 0.05 V from that of the stack with no layer, for an unknown cause. So the zero of these shifts is unsure by about that much, and those from the blank were mostly more negative than the measured ones.", "threshold_shift_of_all_cells_V": {"mean": -1.004, "standard_error": 0.094, "cells": 127, "mean_from_the_stack_with_no_layer": -0.738}, "r2SCAN": {"vacuum_step_hafnia_less_silica_eV": 0.275, "slab_gap_eV": 3.943, "highest_filled_state_shares": {"O": 0.95, "Si": 0.0, "Hf": 0.05, "Sc": 0.0, "Cs": 0.0}, "lowest_empty_state_shares": {"O": 0.64, "Si": 0.18, "Hf": 0.04, "Sc": 0.06, "Cs": 0.08}, "threshold_shift_V": -1.504, "largest_force_left_eV_per_angstrom": 0.11, "dopants": {"Cs": {"effective_coordination_number": 5.24, "oxygen_bond_angstrom": 3.098, "share_of_its_oxygens_on_Si": 0.35, "share_of_its_oxygens_on_Hf": 0.65}, "Sc": {"effective_coordination_number": 5.0, "oxygen_bond_angstrom": 2.078, "share_of_its_oxygens_on_Si": 0.11, "share_of_its_oxygens_on_Hf": 0.89}}, "Si_O_Si_bridges": 47, "oxygens_on_one_Si": 2, "O_O_bonds": 0}, "structure_from_the_learned_potentials": {"cell_angstrom": [10.5, 10.5, 30.0], "elements": "O Si O O Si Si O O O O O Si O Si O Si O O Si O O O O Si Si O Si O Si O Si O O O Si Si O O Si O O O Si O Si O Si Si Si O O O Si Si O O O Si O O O O O O O Si O O O O O O O O O Hf Hf O O O O O O O O Hf O O O O O O O Hf O O O O O O Hf Hf O O O O Hf O Hf Hf O O O Hf Hf O O O O Hf O O O Hf O Hf O O O Hf Hf Hf O Hf O Hf O Hf Hf Hf Hf O O Hf Sc Cs O Cs O O Cs O O Sc O Sc Sc Cs O O", "tags": "1000001100100110001011011011110010101011100100010011000011100010000010102122111222221221122212122111122111111221111212211121222222222211112211111111111111111111", "positions_angstrom": [[8.392, 9.472, 9.85], [5.124, 1.172, 6.449], [5.323, 3.706, 8.787], [8.865, 1.651, 6.152], [7.66, 2.62, 6.671], [10.136, 1.412, 7.122], [7.578, 1.602, 12.666], [3.689, 0.478, 10.633], [8.237, 4.099, 6.419], [4.528, 6.225, 8.793], [0.114, 8.718, 12.461], [8.641, 9.618, 8.279], [7.549, 8.554, 5.428], [3.462, 1.014, 12.144], [3.085, 2.585, 12.143], [0.167, 6.698, 8.813], [8.772, 8.165, 7.577], [3.753, 8.69, 9.254], [2.867, 9.984, 9.631], [9.89, 0.076, 8.001], [9.921, 4.344, 10.342], [4.958, 1.0, 12.818], [0.75, 8.021, 8.017], [9.755, 7.537, 11.758], [1.718, 9.115, 12.165], [2.434, 0.303, 8.313], [7.284, 8.762, 10.785], [8.156, 7.836, 11.788], [2.287, 3.536, 11.108], [3.315, 4.391, 10.211], [5.025, 7.752, 8.838], [9.002, 6.321, 5.609], [6.135, 1.819, 10.521], [10.246, 2.674, 8.151], [9.144, 1.98, 12.34], [6.013, 2.256, 8.984], [10.15, 1.177, 13.239], [3.163, 4.462, 7.39], [10.292, 2.841, 9.771], [1.359, 4.492, 12.041], [6.524, 9.893, 11.623], [3.552, 1.296, 6.069], [1.809, 5.321, 7.088], [2.283, 0.124, 12.912], [9.44, 5.14, 6.637], [1.423, 5.681, 8.641], [2.34, 0.419, 6.703], [10.24, 4.654, 11.93], [8.935, 7.883, 5.969], [7.305, 10.165, 7.555], [1.644, 9.496, 10.568], [0.079, 10.458, 18.677], [4.047, 4.688, 8.782], [1.264, 8.144, 6.468], [5.156, 1.198, 8.087], [0.493, 4.634, 6.367], [6.204, 7.888, 9.959], [6.314, 0.969, 11.89], [9.389, 1.852, 10.706], [9.471, 5.82, 8.115], [0.996, 1.225, 6.297], [10.416, 8.448, 5.564], [9.895, 6.111, 12.546], [2.024, 6.709, 6.221], [6.22, 2.295, 5.959], [6.49, 9.203, 6.506], [7.465, 2.416, 8.275], [5.609, 8.139, 7.362], [10.274, 7.205, 10.269], [2.268, 9.375, 6.181], [1.358, 2.607, 10.165], [5.518, 10.246, 5.772], [4.469, 4.999, 24.522], [5.629, 3.276, 18.992], [6.953, 10.248, 22.755], [8.428, 3.248, 24.142], [6.963, 5.032, 19.451], [3.05, 8.42, 20.818], [5.443, 6.42, 18.596], [1.703, 3.245, 22.756], [4.471, 8.497, 24.519], [6.95, 3.249, 22.759], [9.676, 3.257, 22.554], [4.471, 1.498, 24.52], [2.696, 10.069, 18.933], [5.838, 4.999, 23.049], [4.429, 10.25, 22.562], [2.9, 3.263, 18.629], [5.585, 5.062, 20.937], [1.704, 6.745, 22.758], [2.029, 1.493, 24.57], [9.723, 1.5, 24.508], [5.606, 8.396, 20.741], [0.59, 4.995, 23.041], [4.221, 4.31, 16.057], [7.283, 8.499, 24.57], [2.028, 4.993, 24.571], [2.922, 6.84, 18.798], [0.122, 8.584, 20.865], [8.112, 3.486, 18.81], [2.532, 3.368, 16.471], [0.593, 8.494, 23.039], [4.425, 6.75, 22.564], [5.563, 1.497, 20.923], [8.348, 4.911, 20.875], [0.396, 1.512, 20.836], [3.948, 6.039, 17.136], [8.328, 1.559, 20.521], [4.214, 10.203, 20.374], [0.594, 1.494, 23.038], [7.284, 1.497, 24.569], [3.084, 1.499, 20.458], [10.135, 10.493, 15.819], [6.81, 1.592, 19.167], [4.179, 3.216, 20.396], [2.029, 8.496, 24.57], [3.913, 7.371, 15.871], [6.952, 6.748, 22.76], [1.706, 10.246, 22.753], [1.551, 5.023, 19.17], [5.562, 10.384, 18.866], [7.567, 8.749, 16.996], [9.722, 5.0, 24.515], [1.702, 1.407, 18.904], [9.724, 8.497, 24.51], [8.429, 6.746, 24.143], [4.424, 3.253, 22.564], [9.676, 6.749, 22.554], [7.282, 4.998, 24.572], [3.174, 3.244, 24.148], [8.43, 10.246, 24.14], [5.841, 1.497, 23.048], [9.679, 10.249, 22.554], [3.176, 10.244, 24.146], [3.078, 4.984, 20.553], [9.508, 3.277, 20.365], [8.164, 9.718, 19.355], [4.239, 6.777, 20.44], [3.175, 6.744, 24.148], [5.842, 8.498, 23.048], [9.617, 10.406, 20.495], [0.39, 3.265, 18.829], [0.366, 4.927, 20.886], [8.876, 10.163, 17.312], [6.762, 8.398, 18.804], [8.709, 3.447, 15.895], [2.126, 1.401, 16.882], [0.843, 7.352, 15.288], [7.941, 6.825, 19.264], [1.935, 5.187, 17.086], [4.885, 10.111, 15.915], [1.257, 3.016, 14.997], [7.662, 1.176, 17.359], [0.879, 1.097, 14.805], [0.391, 6.714, 18.971], [1.631, 8.402, 19.414], [9.554, 6.616, 20.472], [4.452, 6.01, 13.231], [9.326, 3.585, 12.733], [2.645, 7.995, 12.703]]}, "structure_after_r2SCAN": {"cell_angstrom": [10.5, 10.5, 30.0], "elements": "O Si O O Si Si O O O O O Si O Si O Si O O Si O O O O Si Si O Si O Si O Si O O O Si Si O O Si O O O Si O Si O Si Si Si O O O Si Si O O O Si O O O O O O O Si O O O O O O O O O Hf Hf O O O O O O O O Hf O O O O O O O Hf O O O O O O Hf Hf O O O O Hf O Hf Hf O O O Hf Hf O O O O Hf O O O Hf O Hf O O O Hf Hf Hf O Hf O Hf O Hf Hf Hf Hf O O Hf Sc Cs O Cs O O Cs O O Sc O Sc Sc Cs O O", "tags": "1000001100100110001011011011110010101011100100010011000011100010000010102122111222221221122212122111122111111221111212211121222222222211112211111111111111111111", "positions_angstrom": [[8.4, 9.47, 9.845], [5.124, 1.172, 6.449], [5.323, 3.706, 8.787], [8.865, 1.651, 6.152], [7.66, 2.62, 6.671], [10.136, 1.412, 7.122], [7.573, 1.589, 12.636], [3.681, 0.456, 10.618], [8.237, 4.099, 6.419], [4.528, 6.225, 8.793], [0.222, 8.563, 12.473], [8.641, 9.618, 8.279], [7.549, 8.554, 5.428], [3.459, 0.963, 12.137], [3.068, 2.528, 12.113], [0.167, 6.698, 8.813], [8.772, 8.165, 7.577], [3.753, 8.69, 9.254], [2.855, 9.971, 9.625], [9.89, 0.076, 8.001], [9.894, 4.3, 10.335], [4.952, 0.977, 12.806], [0.75, 8.021, 8.017], [9.761, 7.469, 11.774], [1.786, 8.993, 12.082], [2.434, 0.303, 8.313], [7.3, 8.753, 10.784], [8.178, 7.844, 11.794], [2.276, 3.495, 11.096], [3.3, 4.351, 10.188], [5.025, 7.752, 8.838], [9.002, 6.321, 5.609], [6.117, 1.817, 10.516], [10.246, 2.674, 8.151], [9.162, 1.857, 12.302], [6.013, 2.256, 8.984], [10.102, 0.921, 13.12], [3.163, 4.462, 7.39], [10.272, 2.803, 9.773], [1.363, 4.483, 12.004], [6.511, 9.881, 11.596], [3.552, 1.296, 6.069], [1.809, 5.321, 7.088], [2.324, -0.007, 12.874], [9.44, 5.14, 6.637], [1.423, 5.681, 8.641], [2.34, 0.419, 6.703], [10.237, 4.576, 11.921], [8.935, 7.883, 5.969], [7.305, 10.165, 7.555], [1.61, 9.479, 10.521], [0.177, 9.849, 18.299], [4.047, 4.688, 8.782], [1.264, 8.144, 6.468], [5.156, 1.198, 8.087], [0.493, 4.634, 6.367], [6.225, 7.882, 9.938], [6.306, 0.956, 11.884], [9.357, 1.79, 10.651], [9.471, 5.82, 8.115], [0.996, 1.225, 6.297], [10.416, 8.448, 5.564], [9.827, 6.019, 12.52], [2.024, 6.709, 6.221], [6.22, 2.295, 5.959], [6.49, 9.203, 6.506], [7.465, 2.416, 8.275], [5.609, 8.139, 7.362], [10.259, 7.175, 10.266], [2.268, 9.375, 6.181], [1.338, 2.569, 10.162], [5.518, 10.246, 5.772], [4.558, 4.379, 24.142], [5.701, 2.659, 18.609], [7.042, 9.628, 22.374], [8.517, 2.628, 23.761], [7.051, 4.42, 19.103], [3.144, 7.825, 20.452], [5.547, 5.828, 18.235], [1.793, 2.625, 22.375], [4.56, 7.877, 24.138], [7.04, 2.629, 22.378], [9.765, 2.637, 22.174], [4.561, 0.878, 24.138], [2.804, 9.471, 18.538], [5.928, 4.379, 22.668], [4.518, 9.63, 22.181], [2.973, 2.634, 18.265], [5.667, 4.445, 20.56], [1.793, 6.125, 22.377], [2.118, 0.873, 24.188], [9.812, 0.88, 24.127], [5.705, 7.783, 20.356], [0.679, 4.375, 22.66], [4.377, 3.772, 15.719], [7.372, 7.879, 24.189], [2.117, 4.373, 24.19], [3.021, 6.255, 18.44], [0.224, 7.961, 20.482], [8.182, 2.855, 18.48], [2.696, 2.805, 16.136], [0.682, 7.874, 22.658], [4.514, 6.13, 22.183], [5.655, 0.883, 20.535], [8.437, 4.302, 20.51], [0.496, 0.897, 20.44], [4.06, 5.486, 16.791], [8.427, 0.922, 20.133], [4.314, 9.594, 19.999], [0.683, 0.874, 22.657], [7.373, 0.877, 24.188], [3.173, 0.884, 20.089], [10.25, 9.813, 15.488], [6.903, 0.995, 18.799], [4.267, 2.602, 20.03], [2.118, 7.876, 24.189], [4.022, 6.853, 15.555], [7.042, 6.128, 22.379], [1.795, 9.626, 22.372], [1.645, 4.417, 18.806], [5.668, 9.768, 18.491], [7.634, 8.14, 16.594], [9.811, 4.38, 24.134], [1.785, 0.794, 18.55], [9.813, 7.876, 24.129], [8.518, 6.126, 23.762], [4.513, 2.633, 22.183], [9.765, 6.129, 22.173], [7.371, 4.378, 24.192], [3.263, 2.624, 23.767], [8.519, 9.626, 23.759], [5.93, 0.877, 22.667], [9.768, 9.629, 22.173], [3.265, 9.624, 23.765], [3.172, 4.377, 20.17], [9.6, 2.661, 20.003], [8.282, 9.04, 18.977], [4.332, 6.177, 20.081], [3.265, 6.124, 23.767], [5.931, 7.878, 22.666], [9.712, 9.78, 20.116], [0.459, 2.671, 18.437], [0.456, 4.318, 20.498], [8.949, 9.543, 16.953], [6.844, 7.761, 18.411], [9.004, 3.099, 15.812], [2.159, 0.814, 16.476], [0.953, 6.929, 15.197], [8.048, 6.186, 18.853], [2.074, 4.609, 16.727], [4.959, 9.606, 15.617], [1.374, 2.554, 14.708], [7.782, 0.583, 16.994], [0.944, 0.623, 14.63], [0.485, 6.103, 18.572], [1.732, 7.804, 19.049], [9.646, 6.01, 20.087], [4.658, 5.842, 12.959], [9.417, 3.445, 12.724], [2.808, 7.901, 12.47]]}, "run_times": ["melt and quench of 2 cells with the learned potential PET-MAD, 64 runs (160 atoms): 2,066 to 4,854 s each on 4 vCPUs (AMD EPYC, Intel Xeon).", "r²SCAN relaxation, 127 runs (160 atoms): 124 to 1,353 s each on 16 vCPUs (AMD EPYC, Intel Xeon).", "HSE06 single point, 4 runs (160 atoms): 469 to 1,361 s each on 16 vCPUs (AMD EPYC, Intel Xeon)."]}